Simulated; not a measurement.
{"formula": "Y2ScSi2", "space_group": "P4/mbm", "property": "electric field gradients and quadrupole couplings", "method": {"name": "r²SCAN", "program": "dft", "known_error": "In our tests on 74 crystals, none a known magnet or with a U, 83 quadrupole couplings lay typically 10% from the measured ones, but small ones can be far off, and in four salts with nearly degenerate d orbitals Fe's Mössbauer splittings were mostly 1.6 to 3 times too large."}, "notes": ["The gradients are for atoms at rest. Vzz is the tensor's principal value of largest size. A coupling is the size of eQVzz/h, for the isotope's tabulated quadrupole moment Q (Stone, IAEA, INDC(NDS)-0833, 2021).", "The gradients are those of the magnetic state, whose order, uneven filling of the orbitals or slight distortion can give a site a gradient or an asymmetry that the structure's symmetry forbids. Where it makes a site's atoms differ, the largest is given. An NQR line leaves out the hyperfine field of that order, which would split it."], "caution": "Some of these results are doubtful; see the notes after them.", "values": {"sites": {"Y": {"Vzz_1e21_V_per_m2": 2.97, "asymmetry": 0.23}, "Sc": {"Vzz_1e21_V_per_m2": 2.58, "asymmetry": 0.0, "Vzz_axis": "along c", "isotope": "45Sc", "quadrupole_coupling_size_MHz": 13.7, "highest_NQR_line_MHz": 2.94}, "Si": {"Vzz_1e21_V_per_m2": 2.87, "asymmetry": 0.02}}}, "structure": {"cell": {"a": 7.253, "c": 4.243}, "sites": [["Y", "4g", 0.176, 0.676, 0], ["Sc", "2b", 0, 0, 0.5], ["Si", "4h", 0.3797, 0.8797, 0.5]], "relaxed_in": "r²SCAN", "starting_structure": "a calculated one from the Open Quantum Materials Database"}, "ground_state": {"method": "r²SCAN", "program": "dft", "energy_above_hull_meV_per_atom": 0, "magnetic_order": "ferromagnetic", "kind_of_order_is_decided_in_this_method": false}, "notes_on_the_results": {"notes": ["At Y and Si, a coarser mesh of k-points may change the gradient by up to a quarter, or by 0.04 × 10²¹ V/m² where it is small.", "The remaining notes are on the crystal's structure and ground state.", "The magnetic order is undecided, since a rougher run with opposed spins, which are slight within the atomic spheres, ended near or below parallel spins and wasn't followed up. DFT often gives a metal weak moments that the real one lacks, so this one's may not be real."]}, "run_times": {"this_property": ["r²SCAN single point with electric field gradients, 2 runs (10 atoms, spin-polarised): 27 s (882 k-points) and 41 s (1,664 k-points) on 16 vCPUs (AMD EPYC)."]}}